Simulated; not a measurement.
{"formula": "YTiO3", "space_group": "Pnma", "property": "lattice thermal conductivity", "of": {"temperature_K": 300}, "method": {"name": "the phonons' Boltzmann equation with three-phonon, four-phonon and isotope scattering but none by spins, and wave-like tunnelling between branches, on forces from r²SCAN+U", "program": "The DFT code, phono3py 4.13 and FourPhonon 1.3, with our own scripts for the force constants", "known_error": "In our test of r²SCAN near 300 K on 44 crystals that are bonded in three dimensions, it lay typically 13% above single crystals' measured values and 50% above polycrystals', and one in ten was off by a factor of 2. None of those was a metal or a magnet, or held hydrogen."}, "notes": ["The conductivity is a mean over directions, for the perfect lattice as it is at 0 K, whether or not that survives to this temperature.", "The force constants were fitted to the forces in 70 randomly displaced supercells, with Born charges found by perturbation theory with PBEsol+U, on the crystal as relaxed in that.", "The strongest bonds set the cubic forces' share, which says little of a loosely held atom.", "The carriers' medians are weighted by the heat that each mode carries, and that of the free path needn't be the product of the other two. These medians follow whichever modes still carry the heat, so more scattering can raise them.", "Branches are counted from the lowest at each wavevector.", "The phonons' mesh has 315 wavevectors, and a listed mode's share of the heat is that of all its equivalent wavevectors together. The modes nearest Γ also stand for the longer waves that the mesh misses, so their shares, and those of the lowest frequencies, depend on the mesh.", "Tunnelling between branches is in the conductivity, and is left out of the shares of the heat and of the medians. Tunnelling isn't calculated again for any figure in grains, with one isotope or without four-phonon scattering.", "The grains' walls are taken to scatter every phonon.", "The heat capacity and the diffusivity too are the vibrations' alone.", "Wavevectors q are in the reciprocal axes of the conventional cell.", "The remaining notes are on the crystal's structure and ground state.", "r²SCAN+U can choose the wrong magnetic order, or give one to a crystal that really has none.", "A U can give moments to a compound with one d electron that really has none, as it does the metal SrVO₃, and VO₂, whose ions really pair."], "caution": "The crystal's structure or ground state is in some doubt; see the notes after the results.", "values": {"conductivity_W_per_m_K": 6.0, "conductivity_by_axis_W_per_m_K": {"a": 6.3, "b": 5.8, "c": 5.9}, "isotopically_pure_conductivity_W_per_m_K": 6.0, "conductivity_in_100_nm_grains_W_per_m_K": 4.3, "lattice_thermal_diffusivity_mm2_per_s": 2.1, "isochoric_heat_capacity_MJ_per_m3_K": 2.82, "heat_carriers": {"median_free_path_nm": 31, "median_speed_km_per_s": 3.5, "median_lifetime_ps": 8.1, "percent_of_heat_capacity_that_carries_half_the_heat": 0.65}, "frequency_below_which_heat_is_carried_cm-1": {"50%": 75, "90%": 286}, "percent_of_heat_by_frequency_cm-1": {"0 to 50": 22, "50 to 100": 46, "100 to 150": 11, "150 to 200": 5, "200 to 250": 4, "250 to 300": 4, "300 to 350": 3, "350 to 400": 3, "over 400": 4}, "percent_of_heat_by_branch": {"1": 23, "2": 22, "3": 26, "4": 2, "5": 1, "6": 1, "7 to 60": 24}, "modes_that_carry_the_most_heat": [{"branch": 3, "at": "q = (0, 0, 1/9)", "equivalent_wavevectors": 2, "frequency_cm-1": 52, "speed_km_per_s": 7.2, "lifetime_ps": 34, "percent_of_heat": 5.5}, {"branch": 3, "at": "q = (1/7, 0, 0)", "equivalent_wavevectors": 2, "frequency_cm-1": 64, "speed_km_per_s": 7.4, "lifetime_ps": 25, "percent_of_heat": 5.4}, {"branch": 1, "at": "q = (1/7, 0, 1/9)", "equivalent_wavevectors": 4, "frequency_cm-1": 40, "speed_km_per_s": 3.6, "lifetime_ps": 41, "percent_of_heat": 3.4}, {"branch": 3, "at": "q = (0, 1/5, 1/9)", "equivalent_wavevectors": 4, "frequency_cm-1": 77, "speed_km_per_s": 6.4, "lifetime_ps": 10, "percent_of_heat": 2.7}, {"branch": 3, "at": "q = (1/7, 0, 1/9)", "equivalent_wavevectors": 4, "frequency_cm-1": 81, "speed_km_per_s": 6.9, "lifetime_ps": 8.8, "percent_of_heat": 2.7}, {"branch": 2, "at": "q = (1/7, 0, 0)", "equivalent_wavevectors": 2, "frequency_cm-1": 35, "speed_km_per_s": 4.2, "lifetime_ps": 38, "percent_of_heat": 2.6}, {"branch": 3, "at": "q = (0, 1/5, 0)", "equivalent_wavevectors": 2, "frequency_cm-1": 60, "speed_km_per_s": 6.4, "lifetime_ps": 14, "percent_of_heat": 2.5}, {"branch": 3, "at": "q = (1/7, 1/5, 0)", "equivalent_wavevectors": 4, "frequency_cm-1": 91, "speed_km_per_s": 6.9, "lifetime_ps": 7.7, "percent_of_heat": 2.4}], "heat_capacity_weighted_anharmonic_linewidth_percent_of_frequency": 2.0, "cubic_forces_at_classical_thermal_displacements_percent_of_harmonic": 14, "four_phonon_percent_of_heat_carrying_phonons_scattering": 6, "tunnelling_percent_of_conductivity": 9}, "structure": {"cell": {"a": 5.725, "b": 7.613, "c": 5.332}, "sites": [["Y", "4c", 0.0749, 0.25, 0.4768], ["Ti", "4a", 0, 0, 0], ["O", "4c", 0.4553, 0.25, 0.625], ["O", "8d", 0.1894, 0.5585, 0.6903]], "relaxed_in": "r²SCAN+U (U = 1.4 eV on Ti)", "starting_structure": "a measured one from the Crystallography Open Database"}, "ground_state": {"method": "r²SCAN+U", "program": "dft", "energy_above_hull_meV_per_atom": 0, "magnetic_order": "ferromagnetic"}, "notes_on_the_results": {"notes": ["The forces are those of its ferromagnetic order at 0 K. Heat that the spins carry is left out, and so is their scattering of phonons. In our test at 300 K, MnF₂, MnO and MnTe, and NiO and Fe₂O₃ with a U, came out at 0.7 to 1.4 times their measured conductivities, but Cr₂O₃ at 3.4 times.", "The conductivity would be 6% higher without four-phonon scattering, and unchanged in the relaxation-time approximation.", "Our own correction for the longest sound waves, which phono3py's mesh samples poorly, gives 16% of the conductivity.", "A separate calculation of its harmonic spectrum, by frozen waves, found no imaginary mode at its own wavevectors.", "The remaining notes are on the crystal's structure and ground state.", "Learned potentials relaxed some other structures of this formula and put them higher, and DFT didn't calculate them, so one may still be lower."]}, "run_times": {"this_property": ["Drawing of randomly displaced supercells: 3 s on 4 vCPUs (AMD EPYC).", "r²SCAN+U single point, 74 runs (spin-polarised): from 68 s (60 atoms, 12 k-points) to 12 min (100 atoms, 18 k-points) on 16 vCPUs, summing to 5.6 h.", "PBEsol+U single point, 5 runs (20 atoms, spin-polarised): from 4 s (24 k-points, light settings) to 27 s (180 k-points) on 4 vCPUs (AMD EPYC), summing to 64 s.", "PBEsol+U search for the lowest filling of the orbitals, 2 runs (20 atoms, 18 k-points, spin-polarised, light settings): 5 to 60 s each on 4 vCPUs (AMD EPYC).", "PBEsol+U relaxation (20 atoms, 36 k-points, spin-polarised, 9 steps): 89 s on 4 vCPUs (AMD EPYC).", "PBEsol+U single point with band energies, 2 runs (20 atoms, 180 k-points, spin-polarised): 10 s (bands at 32 k-points) and 20 s (bands at 73 k-points) on 16 vCPUs (AMD EPYC).", "PBEsol+U DFPT permittivity and Born charges with their ground state (20 atoms, 72 k-points, 288-point k-mesh for the field's response in a reduced basis, spin-polarised): 3.3 min on 16 vCPUs (Intel Xeon).", "phono3py and FourPhonon, phonon Boltzmann transport with three-phonon scattering and randomly sampled four-phonon processes, after a fit of force constants to given forces (20 atoms, 315 three-phonon q-points): 5.0 min on 16 vCPUs (Intel Xeon).", "Together these used 93 vCPU-hours."]}}